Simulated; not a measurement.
{"formula": "Mn2As3", "space_group": "R-3c", "property": "orbital make-up of the electronic states", "method": {"name": "r²SCAN, with Löwdin's projections of the states", "program": "our DFT code", "known_error": "In our tests on 61 crystals, our DFT code and VASP agreed within 0.05 eV on a centre and 1 point on a share nine times in ten, but another choice of orbitals often changes a share by 10 to 60% of itself, and typically moves a centre by 0.1 eV, or by 0.3 for an early metal's d and 0.7 for a metal's p."}, "notes": ["Our DFT code projects the states on free atoms' orbitals, made orthogonal by Löwdin's method, and our own script averages over energy, so counts and shares are approximate.", "A shell's centre is the mean energy of the middle 80% of its filled states, over all its element's atoms, and its marks are the means around their 10% and 90% points. Its count includes its share of the bonds, so a formally empty shell has one too.", "Energies are from the Fermi level, and states are counted down to −12 eV, or −17 for As 4s and As 4p. A shell may have gaps between its marks, so its centre is a mean and needn't be a level. Weight in a distant band can pull a mark far out, and the centre too.", "Densities of states are of both spins, and are converged to about 5%, except beside narrow peaks and in dips. Those at the Fermi level are averaged over about 0.1 eV, so beside a steep edge they take in its tail.", "The rest of the states lies in shells that aren't named, such as most elements' outer s, or in no orbital, as between the atoms. Most metals' empty p shells aren't projected on, so their neighbours' counts and shares take in part of that weight.", "The remaining notes are on the crystal's structure and ground state.", "r²SCAN can give a metal moments that are too large, or that the real one lacks, and can choose the wrong order."], "caution": "The crystal's structure or ground state is in some doubt; see the notes after the results.", "values": {"filled_shells": {"Mn 3d": {"electrons_per_atom": 5.7, "centre_eV": -2.95, "lower_mark_eV": -4.7, "upper_mark_eV": -1.1}, "As 4s": {"electrons_per_atom": 1.7, "centre_eV": -11.08, "lower_mark_eV": -12.4, "upper_mark_eV": -7.5}, "As 4p": {"electrons_per_atom": 3.6, "centre_eV": -3.21, "lower_mark_eV": -5.7, "upper_mark_eV": -0.9}}, "states_at_the_fermi_level_per_eV_per_atom": 0.35, "mean_states_per_eV_per_atom_in_ranges_from_the_fermi_level": {"−1.5 to 0 eV": 0.52, "−0.3 to 0 eV": 0.36, "0 to 0.3 eV": 0.44, "0 to 1.5 eV": 0.58}, "shares_at_the_fermi_level_percent": {"Mn 3d": 47, "As 4p": 44, "As 4s": 3, "the rest": 6}, "states_at_the_fermi_level_per_eV_per_atom_of_its_element": {"Mn 3d": 0.42, "As 4s": 0.017, "As 4p": 0.26}}, "structure": {"cell": {"a": 6.253, "c": 15.628}, "sites": [["Mn", "12c", 0, 0, 0.1637], ["As", "18e", 0.3382, 0, 0.25]], "relaxed_in": "r²SCAN", "starting_structure": "a calculated one from the Alexandria database"}, "ground_state": {"method": "r²SCAN", "program": "our DFT code", "energy_above_hull_meV_per_atom": 145, "magnetic_order": "antiferromagnetic"}, "notes_on_the_results": {"notes": ["Within 1.5 eV of the Fermi level the density of states, per eV and atom and averaged over about 0.1 eV, is highest (0.81) at +0.75 eV. Within 1.5 eV of the Fermi level it is lowest (0.35) at −0.10 eV.", "The remaining notes are on the crystal's structure and ground state.", "Another structure of this formula, one built by analogy with a form of Tc₂As₃, in space group C2/m, lies 79 meV per atom below the crystal.", "Against the structure on which the magnetic orders were first compared, the lowest one's relaxation strains the crystal by up to 2.4% and shifts atoms by up to 0.05 Å."]}, "run_times": {"this_property": ["Our DFT code, r²SCAN single point with density of states (10 atoms, 7×7×7 k-mesh, 13×13×13 k-mesh for the density of states, spin-polarised): 92 s on 16 vCPUs (Intel Xeon)."]}}